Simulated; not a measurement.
{"formula": "AgAlCr4Se8", "space_group": "F-43m", "property": "effective masses", "method": {"name": "r²SCAN without spin–orbit coupling or phonons, as the bare bands' conductivity masses, averaged over each edge's carriers at 300 K", "program": "The DFT code and BoltzTraP2 26.3.1", "known_error": "We have no test on magnets, whose masses depend strongly on the functional."}, "notes": ["The distance to the next band is the least at one k-point, among the states within 0.1 eV of the edge.", "A density-of-states mass is that of one band with both spins which would hold as many carriers.", "Spin–orbit coupling splits a degenerate valence top, and in our tests on nine cubic crystals made the holes' density-of-states mass 1.8 times lighter.", "The moments are held in their order, which a real crystal may have lost at 300 K. Another order, even of nearly the same energy, can halve or double a heavy mass.", "The remaining notes are on the crystal's structure and ground state.", "r²SCAN can choose the wrong magnetic order, or give one to a crystal that really has none."], "caution": "Some of these results are doubtful; see the notes after them.", "structure": {"cell": {"a": 10.638}, "sites": [["Ag", "4a", 0, 0, 0], ["Al", "4c", 0.25, 0.25, 0.25], ["Cr", "16e", 0.6285, 0.6285, 0.6285], ["Se", "16e", 0.3825, 0.3825, 0.3825], ["Se", "16e", 0.8615, 0.8615, 0.8615]], "relaxed_in": "r²SCAN", "starting_structure": "a calculated one, made by putting other elements into a structure from the Materials Project or the Crystallography Open Database and relaxing it with the learned potential PET-OMat"}, "values": {"electron_mass_mₑ": 0.47, "electron_density_of_states_mass_mₑ": 0.46, "effective_density_of_conduction_states_at_300_K_per_cm3": 7.8e+18, "conduction_bottom_at": "Γ", "distance_to_the_next_conduction_band_of_its_spin_eV": 0.03, "distance_to_the_conduction_bottom_of_the_other_spin_eV": 0.03, "hole_mass_mₑ": 1.7, "hole_density_of_states_mass_mₑ": 3.1, "effective_density_of_valence_states_at_300_K_per_cm3": 1.4e+20, "valence_top_at": "Γ", "distance_to_the_next_valence_band_of_its_spin_eV": 0.0, "distance_to_the_valence_top_of_the_other_spin_eV": 0.03}, "ground_state": {"method": "r²SCAN", "program": "dft", "energy_above_hull_meV_per_atom": 0, "magnetic_order": "ferromagnetic"}, "notes_on_the_results": {"notes": ["Three bands of one spin meet at the valence top.", "HSE06 puts the conduction bottom at X, so the electrons' masses may differ from these.", "The remaining notes are on the crystal's structure and ground state.", "Without a U, the gap in r²SCAN of a compound with moments on an open d shell can be several times too narrow."]}, "run_times": {"this_property": ["r²SCAN single point with band energies, 6 runs (14 atoms, 128 k-points, spin-polarised): from 16 s (bands at 16 k-points) to 1.8 min (bands at 320 k-points) on 16 vCPUs (AMD EPYC), summing to 6.5 min.", "BoltzTraP2, band interpolation and Boltzmann transport (14 atoms, 12 bands, 323 irreducible k-points): 12 s on 4 vCPUs (Intel Xeon).", "Together these used 1.7 vCPU-hours."]}}